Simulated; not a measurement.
{"formula": "YFeSi", "space_group": "Pnma", "property": "Bader charges", "method": {"name": "r²SCAN, with Bader's analysis of the density", "program": "our DFT code", "known_error": "In our tests on over 100 crystals, our DFT code's and VASP's mean charges of an element differed by 0.01 e in the median, and by about 0.3 e at most, in perchlorates, where our DFT code's match a calculation with all the electrons."}, "notes": ["A Bader charge is not an oxidation state: in a salt it's usually smaller, and in an alloy it also counts how the atoms share the space.", "Our own script averages the atoms' charges, and gives any maximum of the density on a bond between two like atoms of a non-metal or metalloid to those atoms.", "Electrons between the atoms, as in an electride, count as an atom's unless the density has a maximum there.", "The remaining notes are on the crystal's structure and ground state.", "r²SCAN puts the magnetic metals Cr, Fe and Co too low in energy beside many of their compounds, so one that has been made can seem unstable, most of all where that element is among its competing phases.", "r²SCAN can give a metal moments that are too large, or that the real one lacks, and can choose the wrong order."], "caution": "The crystal's structure or ground state is in some doubt; see the notes after the results.", "structure": {"cell": {"a": 6.887, "b": 4.059, "c": 7.73}, "sites": [["Y", "4c", -0.01, 0.25, 0.186], ["Fe", "4c", 0.3508, 0.25, 0.9366], ["Si", "4c", 0.2069, 0.25, 0.6059]], "relaxed_in": "r²SCAN", "starting_structure": "a calculated one from the Open Quantum Materials Database"}, "values": {"mean_charges_e": {"Y": 1.59, "Fe": -0.26, "Si": -1.33}, "mean_basin_volumes_Å3": {"Y": 15.2, "Fe": 16.3, "Si": 22.5}}, "ground_state": {"method": "r²SCAN", "program": "our DFT code", "energy_above_hull_meV_per_atom": 79, "magnetic_order": "antiferromagnetic"}, "notes_on_the_results": {"notes": ["The remaining notes are on the crystal's structure and ground state.", "Another structure of this formula, one built by analogy with a form of TbFeSi, in space group P4/nmm, lies 24 meV per atom below the crystal."]}, "run_times": {"this_property": ["Our DFT code, r²SCAN single point with Bader charges (12 atoms, 384 k-points, spin-polarised): 83 s on 16 vCPUs (Intel Xeon)."]}}